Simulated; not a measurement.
{"formula": "KNd(SO4)2·H2O", "space_group": "P2_1/c", "property": "point defect", "of": {"defect": "K on Nd's site"}, "method": {"name": "r²SCAN supercell at one k-point, searched from several starting structures in PBEsol, corrected for its size, and set against HSE06's band edges", "program": "VASP 6.6.1, with our DFT code for the band edges and the permittivity, and pydefect 0.10.1 for the correction"}, "notes": ["Charges from +2 to −2 were calculated, in a supercell of 120 atoms whose images lie 10.5 Å apart. There, at one mean-value k-point, away from Γ, VASP relaxed 14 defect structures with PBEsol, and then, with r²SCAN, the best at each charge that the defect held. A relaxation stops, often at its first step in the second functional, once it is predicted to gain under 4 meV more in the first or 8 meV in the second, and that gain is counted. One that runs out of steps may have up to 50 meV left. The size correction (after Kumagai and Oba) uses a static permittivity of 6.6 to 8.0 by axis.", "Only the nearest neighbours are listed, so longer bonds may be left out.", "The remaining notes are on the crystal's structure and ground state.", "Nd is calculated as trivalent, with its 4f electrons held in the core, so their moment and levels are left out. Its PAW file is pslibrary's, regenerated with an added f projector that was set by agreement with VASP.", "The gap in r²SCAN is usually too narrow, but the 4f levels that are left out, above all Pr's and Tb's, can really lie inside a wide gap, and make the real one narrower still."], "caution": "Some of these results are doubtful; see the notes after them.", "values": {"stable_charges": null, "transition_levels": null, "formation_energy_with_fermi_level_at_valence_band_top_eV": null, "formation_energy_with_fermi_level_in_mid_gap_eV": null}, "structure": {"cell": {"a": 10.061, "b": 8.497, "c": 10.285, "beta": 118.18}, "sites": [["K", "4e", 0.2149, 0.1845, 0.1907], ["Nd", "4e", 0.2653, 0.6602, 0.0363], ["H", "4e", 0.2734, 0.5147, 0.4254], ["H", "4e", 0.4015, 0.4937, 0.5868], ["S", "4e", 0.0467, 0.6313, 0.1771], ["S", "4e", 0.4822, 0.687, 0.8923], ["O", "4e", 0.0483, 0.746, 0.0688], ["O", "4e", 0.0668, 0.7112, 0.3122], ["O", "4e", 0.0994, 0.049, 0.3868], ["O", "4e", 0.1743, 0.5211, 0.2113], ["O", "4e", 0.3027, 0.5412, 0.5278], ["O", "4e", 0.3329, 0.6082, 0.8333], ["O", "4e", 0.4036, 0.0831, 0.6128], ["O", "4e", 0.4671, 0.6742, 0.2983], ["O", "4e", 0.4755, 0.2634, 0.9555]], "relaxed_in": "r²SCAN", "starting_structure": "a calculated one from the Materials Project"}, "ground_state": {"method": "r²SCAN", "program": "our DFT code", "energy_above_hull_meV_per_atom": 2, "magnetic_order_without_4f_moments": "none"}, "notes_on_the_results": {"notes": ["The band edges are HSE06's, by our DFT code, 7.5 eV apart. Aligned by the mean electrostatic potential, HSE06's valence-band top lies 0.83 eV below r²SCAN's, and its conduction-band bottom 0.33 eV above r²SCAN's, whose gap is 6.37 eV with the supercell's settings. The 4f electrons of Nd are held in the core, so any band edge, level or trapping that they would bring is left out. Unless it is said below, a deep level stays put while those edges move, so its depth changes by that edge's shift.", "The defect's levels aren't settled, since at a charge of +2 and +1 a run didn't finish or didn't settle.", "The study goes on without counting those runs of the defect, so none of the numbers below is settled. That leaves no calculated state at a charge of +2 and +1, though one there may be stable. It may lie far lower, so any formation energy below may be far too high, and any charge beyond those that were calculated is a guess. As the Fermi level rises through the gap, the defect's charge goes from 0 to −1, then −2. (0/−1) isn't settled: at a charge of 0, a further hole may well be held like the one before it, but this method can't show by how much. (−1/−2) lies 2.64 eV above the valence-band top and 4.89 eV below the conduction-band bottom: its hole traps itself on a pair of O that were 2.39 Å apart. That comes from the closed shell's own orbital, counted from the band edge, which avoids the self-interaction that spreads such a carrier. This level moves with that edge, so HSE06's shift is no part of its depth. It isn't known whether the defect can turn positive.", "At a charge of −2, it has 9 O at 2.61 to 3.08 Å and 1 H at 3.06 Å, where Nd had 9 O at 2.41 to 2.65 Å and 1 H at 3.00 Å. At a charge of −1 the defect has the trapped hole. It is shared by two O, which close from 2.39 to 2.21 Å and hold 57% and 33% of its orbital.", "Formation energy, not settled: −0.44 eV with the Fermi level in mid-gap (4.20 eV or less at the valence-band top and −7.97 eV at the conduction-band bottom), under the conditions of growth that favour the defect most, with chemical potentials, counted from the elements at 0 K, of −3.68 eV for K and −9.59 eV for Nd, in equilibrium with O₂ gas at 1000 K and 1 bar, solid H₂O from the Materials Project, solid KNd(SO₄)₂ from the Materials Project and solid KHSO₄ from the Materials Project. Under the conditions that favour it least, it costs 1.59 eV more. Where the energy is below zero, the defect would form until it had moved the Fermi level. These energies put the crystal 2 meV per atom above its competing phases of other formulas, which is within the functional's error, so it is taken as level with them, which narrows the chemical potentials' range or fixes them.", "At a charge of −1 the defect can capture an electron from the conduction-band bottom, which frees 4.89 eV. Its luminescence isn't settled, since its levels aren't, so these numbers are only for information. The atoms then move, by 3.8 amu^½ Å in mass-weighted distance, and give 1.42 eV to phonons, so the emission peaks at 3.47 eV. Of that relaxation, 0.36 eV is the correction for the cell's size, mostly for the ions' polarisation beyond it. The motion and its forces are only those within the cell. By the forces that set off that motion, the phonons' mean energy is 87 meV, and so the Huang–Rhys factor is 16. That makes the band 0.83 eV wide at half its height in the cold, and 0.86 eV at 300 K. The two states' parabolas cross 2.1 eV up, which is the classical barrier to capture without light. Any error in HSE06's gap passes into these energies.", "At a charge of +2 and +1 at least one starting structure didn't settle, or rearranged the whole cell, and is left out.", "These further numbers aren't settled. A state at a charge of 0 isn't counted, since this method can't put a further, loosely held hole on the same footing as the trapped first one. If it is counted, then by r²SCAN's own states, at 0, −1 and −2, without the trapped one, (0/−1) lies 0.32 eV above the valence-band top. A carrier in a wide orbital is counted from its band edge there, and moves with it from r²SCAN to HSE06. The energy of so spread a hole depends on the cell. At its one k-point, the perfect crystal's highest filled level lies 0.03 eV below the valence-band top."], "on_the_method": {"known_error": "This sort of defect wasn't checked systematically, but donors' levels deeper than 0.1 eV were 0.4 eV from measured ones on average, and anion vacancies' 0.6 eV; formation energies were 0.5 eV off for Schottky and Frenkel pairs, nearly all in halides, and a like calculation of neutral oxygen vacancies was 0.8 eV off."}}, "run_times": {"this_property": ["Our DFT code, r²SCAN single point (60 atoms, 16 k-points): 17 s on 16 vCPUs (Intel Xeon).", "Our DFT code, HSE06 single point (60 atoms, 8 k-points): 2.2 min on 32 vCPUs (AMD EPYC).", "Our DFT code, r²SCAN single point with band energies (60 atoms, 36 k-points, bands at 4 k-points): 14 s on 16 vCPUs (AMD EPYC).", "Our DFT code, r²SCAN DFPT Γ-point phonons, permittivity and Born charges with their ground state (60 atoms, 16 k-points): 63 min on 16 vCPUs (AMD EPYC).", "pydefect, finite-size charge corrections, 16 runs: 2 to 5 s each on 4 vCPUs, summing to 47 s.", "Its runs, timed or not, include those on the perfect crystal, and any on an element, but not those behind its hull of competing phases."]}}